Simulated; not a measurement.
{"film": "Rh", "face": "Rh(111)", "precursor": "Rh(CH2CHCHCH2)Cp", "co_reactants": ["O3"], "abbreviations": {"CpH": "cyclopentadiene, C5H6", "Cp": "cyclopentadienyl, C5H5"}, "about": "A calculated cycle of thermal atomic layer deposition (ALD), in growth on one face of the film itself, so it says nothing of nucleation on another material. Its values are calculated, and use a measurement only where they say so. The precursor and the process may never have been tried, and volatility wasn't calculated. * marks an adsorbed species, (g) a gas and (s) a solid. Formulas show which atoms are joined, and no multiple bonds.", "caveat": "In rev-vdW-DF2's tests of this slab with Cl, CO and an adatom, a finer k-mesh than the energies' moved an energy of adsorption by up to 0.01 eV (0.6%), a wider cell (where the site was the same) by 0.04 eV (2.1%), and more held layers by 0.06 eV (3.0%), where the percentages are of those energies' mean size. The clean slab has no moment in rev-vdW-DF2, but r²SCAN+rVV10 has a magnetic state that is 3 meV an atom lower, which isn't used.", "series": ["Thermal ALD on Rh(111) with O3, in which the metal's precursor changes", "Thermal ALD on Rh(111) from Rh(CH2CHCHCH2)Cp, in which the co-reactant changes", "Thermal ALD from Rh(CH2CHCHCH2)Cp and O3, in which the film or its face changes"], "conditions": "Rh(CH2CHCHCH2)Cp at 10 Pa for 2 s, then O3 at 100 Pa for 10 s, each followed by 5 s in vacuum.", "method": {"slab": "The slab was cut from the crystal at rev-vdW-DF2's lattice (a = 3.811 Å), and is 6.6 Å thick, with its lowest 50% of atoms held.", "dft": "Plane-wave PAW DFT in our DFT code. Each adsorbed fragment and each step was calculated alone on a slab about 11 to 14 Å wide. Learned potentials proposed poses and paths, and rev-vdW-DF2 gave the structures and the adsorbates' harmonic vibrations. r²SCAN+rVV10, optB88-vdW and RPBE are single points on those. optB88-vdW is close kin to rev-vdW-DF2, so their agreement shows little. RPBE has no dispersion, and can leave a molecule unbound on those structures, which acts as a false barrier to its landing, so its kinetics means little for bulky precursors.", "network": "The steps were listed by rule: the loss of each ligand, the scissions of small fragments, chosen transfers of H and of ligands, and the ways to volatile products. A step outside that list may be faster. A metal complex or silane that any of our cycles doses is taken only in the pose in which it lands, even where a step makes it on the face. Some have a form that is lower by 0.2 to about 2 eV, so such a step can be far too slow. A larger ligand breaks down only by the one or two routes that a rough search with the learned potential PET-MAD found easiest, and takes H in one order. That choice matters: for one Ru precursor, adding other cycles' carbon fragments cut the growth 7 to 600 times, and the precursor's own deposition thousands of times.", "rates": "Harmonic transition-state theory, on the adsorbates' own modes less a saddle's lowest, with those under 50 cm⁻¹ raised to that, and ideal gases with their full entropy. There's no tunnelling, and equivalent paths count once. Diffusion and a molecule's landing in its adsorbed state are assumed to have no barrier. An atom joins or leaves a solid, with no barrier, as a bare adatom. On a flat face a lone one usually lies well above the solid, so the last ligand may leave more easily at a real step or island. A metal atom can also do so with one of the face's O, as at a kink, and in a further run with one halogen. Either can give etching, which may or may not be real. Where DFT's layers of a compound film's own elements, or of Al or Zn, gather into islands, atoms also pass straight between those and the solids, which can speed etching as well as growth, though a step's values are a lone adatom's. Other atoms first have to leave theirs.", "simulation": "Our own mean-field rate equations, with 15 sites a nm² and nothing fitted to measurements, ran from the clean face for up to 100 cycles. Residues can go on building up for thousands, so even a growth that isn't marked as still changing may later fall, or stop. By-products never return, one with a metal, Si or B but no C or H leaves no faster than its vapour pressure in that functional allows (where it isn't also a reactant, and the calculated solids and 100 Pa of O2 can make it up; RPBE's is often many powers of ten above the others', and can give false etching), and the face keeps its structure. In a cycle, residues stay on top and block the face, and a solid that their chemical potentials favour is only noted. The precursor was also run by itself, on the steps that all its cycles on this face share, and once more with its metal's carbides, nitrides, oxides and phosphides free to grow and one atomic layer of the film within reach. Any carbon of its own can also become graphite, with no barrier, in a third such run, and in no other. In those three its own O, and its N except on a nitride, are crowded as its other fragments are. No other solid has a surface of its own, so the model can miss the growth of an oxide that ends a real window. The cycles ended sooner only where they repeated exactly, or were very slow to integrate. Any others are marked as still changing if their deposit varied by over 5% plus 0.005 atoms a nm² in the last 30, unless they swing. A swing's mean can depend on the time steps. Bare foreign adatoms that are under 1e-20 a site name no solid, unless the face also holds islands of them, or bare carbon chains.", "crowding": "A fragment's binding weakens as in DFT's layers of it, or of one with the same two or more atoms other than H, and steeply beyond the densest, which a small cell can make too sharp for a large ligand. Any other, and NH3, is raised by the layer's spreading pressure times its van der Waals footprint, and if it's volatile by at most its binding. Any attraction in DFT's layers is left out, unless single atoms gather into islands. A gas with a calculated vapour pressure counts as volatile above 1e-4 Pa, a sharp switch that can itself start or stop the growth. Only this cycle's own layers lend their curves, so another cycle on this face may crowd the same fragment differently. A molecule that may lie on top of the layer takes almost no room, so one that evaporates slowly can pile up past a layer. A metal complex's saddle is raised as its reactants are, and any other by the mean of its two sides. There are no hydrogen bonds between unlike species, so NH3 and H2O are hindered too much. In 5678 of our rev-vdW-DF2 calculations of a fragment or a saddle in a layer of another, made after this rule was chosen, the mean rise was 0.52 eV, and 0.80 eV by this rule, whose mean error was 0.50 eV (77% of the rises' mean size). 40% of those layers were of O, CO, Cl or F, and 75% on pure metals. A full layer can jam, since a step's products need their whole size in it, which can give a false lack of growth. Growth can be very sensitive to those sizes: making one residue 7% smaller cut one cycle's a hundredfold, and giving fragments that differ only in H their own sizes, in place of one, moved some onsets by over 200 K, in several functionals alike. The model also assumes that H crowds only H, that bare metal atoms crowd only each other, that a co-reactant's own O, N, halogen, Si, B, Al or Zn species crowd only each other (but for O beside a halide or oxide precursor), and that all the rest crowd each other. In DFT's layers those groups do crowd each other. The assumption stands in for a real layer's defects and for reactions on top of it, so the groups' amounts can add up to more than a real face holds. One further run has a single group. Where a layer was calculated in two cells, and its lone fragment binds more strongly in the wider one than in the narrower, that gain counts as part of the crowding here, also for the fragments that take its curve, and so isn't in the printed steps."}, "checks_against_measurements": ["This model missed our pass mark against published processes (70% of each outcome right, and temperatures within 50 K, better than guessing their median and 75% in order). So did an earlier version, whose cases guided its changes. It ran at its own doses, on flat faces, and is fitted to no case, but wasn't built blind to any. Growth counted, self-limited or not, at any temperature that the paper tried, unless one foreign solid stayed favoured. The figures are rev-vdW-DF2's. Its new cases are too few for a pass. Of 6 processes that grew the metal, it grew it in 3, but all of those are just old cases with one more dose. In 6 that grew an oxide or a nitride, it grew no metal, but nothing else either. For 7 precursors, its temperatures of decomposition were a mean 219 K from the published ones (42% of the absolute temperature; +162 K with its sign), or 120 K (23%; +40 K) if their carbon can become graphite, against 85 K for guessing their median. Many of the published ones are only upper bounds, and one is disputed. On the old cases, which are no test of the changes, it grew the metal in 19 of the 24 that did (RPBE in 4, and rev-vdW-DF2 in 2 if every adsorbate crowds every other), and wrongly in 3 of the 11 that didn't. It was off by 78 K (16%; +58 K) in 18 lowest reported temperatures of growth, against 47 K for guessing, and by 267 K (50%; +255 K) in 8 of decomposition, or 126 K (24%; +37 K) with graphite, against 86 K. Temperatures outside 50 to 650 °C count as those ends, and without graphite 9 of the 15 precursors didn't decompose below 650 °C. Most of the processes that grew the metal burn the ligands of Ru, Rh or Ir, and none confirms the model's growth from a chloride, or of a silicide or an aluminide.", "Against the tabulated enthalpies of 26 whole reactions of 12 precursors (halides, carbonyls and RuO₄), for each molecule of precursor, the mean absolute error was 1.57 eV (47% of the mean size) in rev-vdW-DF2, 1.59 (47%) in r²SCAN+rVV10, 1.94 (57%) in optB88-vdW and 1.76 (52%) in RPBE. Every one was too far uphill in every method, so the methods' spread doesn't show this error. VASP repeated three of them in all but RPBE, and was a further 0.05 to 0.36 eV uphill (2% to 13% of the error). In rev-vdW-DF2, 93 differences between them of over 0.3 eV (5.1 on average) were 15% off, and 95% had the right sign. So rev-vdW-DF2 missed our pass mark (0.5 eV and 15%). For 3 that burn two precursors' ligands, the mean absolute error was 5.53 eV (8.9% of the mean size) in rev-vdW-DF2, 4.46 (7.1%) in r²SCAN+rVV10, 5.67 (9.1%) in optB88-vdW and 4.88 (7.8%) in RPBE. So rev-vdW-DF2 missed our pass mark (the same).", "Against 15 barriers of small molecules on Ru, Rh, Ir and NiAl, derived from measurements (three are those of functionals that match molecular beams, one of them RPBE), the mean absolute error was 0.41 eV (46% of the mean size) in rev-vdW-DF2, 0.50 (55%) in r²SCAN+rVV10, 0.35 (39%) in optB88-vdW and 0.16 (18%) in RPBE. On average rev-vdW-DF2 put the 7 from the gas 0.56 eV (77%) too low, the 5 splittings on the surface 0.29 eV (31%) too low and the 3 recombinations 0.28 eV (22%) too high. In rev-vdW-DF2, 29 differences between them of over 0.2 eV (0.87 on average) were 58% off, and 86% had the right sign. So rev-vdW-DF2 missed our pass mark (0.2 eV and 25%, with differences under 50% off and 85% right in sign). RPBE met it. Trends between faces are barely tested. No measured case had a halogen, a precursor or a large ligand, or was on Mo or a silicide.", "Against 9 binding energies of H, O and small molecules on Ru, Rh and Ir, derived from measurements, the mean absolute error was 0.33 eV (29% of the mean size) in rev-vdW-DF2, 0.49 (43%) in r²SCAN+rVV10, 0.33 (29%) in optB88-vdW and 0.29 (25%) in RPBE. In rev-vdW-DF2, all of them were too strong. RPBE's error is mostly that of NH₃ and two alkanes, which it binds too weakly or not at all. In rev-vdW-DF2, 7 differences between them of over 0.2 eV (0.61 on average) were 25% off, and 100% had the right sign. So rev-vdW-DF2 missed our pass mark (0.2 eV and 25%, with differences under 50% off and 85% right in sign). Trends between faces are barely tested. No measured case had a halogen, a precursor or a large ligand, or was on Mo or a compound."], "this_network": {"fragments": 98, "steps": {"with a saddle": 181, "with an estimated top": 4, "dropped, since a fragment of theirs falls apart by itself": 1, "left out for want of a value": 1}, "layers": 13, "left_out": ["CH2* + O* → CH* + OH*"]}, "how_steps_are_given": "Each functional's list is the reaction energy and the barrier (electronic, in eV), and log10 of the rate constant per second at 200, 300 and 400 °C. All are for the bare face, and count from reactants that lie apart, so crowding changes them. A rate is the constant times each reactant's coverage, and a landing's is for one site at its dose's pressure. The bonds and the prefactor are rev-vdW-DF2's, and the prefactor goes with the electronic barrier at 300 °C. The lists of fastest steps rank only scissions, chosen transfers and desorption, and not additions or most other reverse steps, which may be faster.", "cycle": {"simulation": "rev-vdW-DF2's at 275 °C", "outcome": "self-limited growth", "its last cycle's balance for each Rh atom, to two figures, without traces but with side reactions, which an endless supply of gas can make huge": "Rh(CH2CHCHCH2)Cp(g) + 6.7e+06 O3(g) → Rh(s) + 8.2 CO2(g) + 0.53 CO(g) + 3 H2(g) + 1e+07 O2(g) + 2.4 H2O(g)", "route": "One closed route along that cycle's net flows, for one unit of Rh. Others run beside it, so its net reaction needn't be the balance.", "net": {"reaction": "Rh(CH2CHCHCH2)Cp(g) + 19 O3(g) → Rh(s) + 9 CO2(g) + 9/2 H2(g) + 19 O2(g) + H2O(g)", "electronic energy, and free energy at 200, 300 and 400 °C with each gas at 1 bar, in eV": {"rev-vdW-DF2": [-64.07, -73.27, -75.11, -76.92], "r²SCAN+rVV10": [-72.69, -81.89, -83.73, -85.54], "optB88-vdW": [-65.28, -74.49, -76.32, -78.13], "RPBE": [-66.58, -75.79, -77.63, -79.44]}, "agreement": "The functionals agree on the sign at 300 °C, where they differ by up to 8.62 eV, or 11% of its mean size.", "by_other_methods": {"about": "Enthalpy at 298 K, partly from measurement. The gases and the solid's free atoms are in each method, in Gaussians, with rev-vdW-DF2's vibrations. The atoms condense by their elements' measured enthalpies of sublimation (CRC Handbook, 2000), and a compound forms from its elements in rev-vdW-DF2. It has no spin–orbit coupling, whose lowering of a heavy atom would put deposition further downhill. No rate or simulation uses it. Against the tabulated enthalpies of 12 reductions of gaseous halides and oxides by H₂, the mean absolute error was 0.46 eV (20% of the mean size) in ωB97M-V, 0.55 (23%) in ωB97M(2) and 0.35 (15%) in CCSD(T). So ωB97M-V missed our pass mark (0.5 eV and 15%). On the 26 reactions by which the slabs' methods were checked, the mean absolute error was 0.72 eV (21% of the mean size) in ωB97M-V, 0.85 (25%) in ωB97M(2) and 0.32 (9.4%) in CCSD(T). On the 3 that burn ligands, the mean absolute error was 1.68 eV (2.7% of the mean size) in ωB97M-V, 1.68 (2.7%) in ωB97M(2) and 0.32 (2.1%) in CCSD(T) (on the 1 that gave a value). No scored case had Rh or Ir.", "enthalpy_at_25_°C_eV": {"CCSD(T)": -71.15, "ωB97M-V": -77.21, "ωB97M(2)": -76.08}}}, "doses": [{"dose": "Rh(CH2CHCHCH2)Cp", "sum": "Rh(CH2CHCHCH2)Cp(g) + 6 O* → Rh(s) + 3 CO2(g) + 2 CCHC* + 9/2 H2(g)", "steps": [{"step": "Rh(CH2CHCHCH2)Cp(g) → Rh(CH2CHCHCH2)(Cp)*", "rev-vdW-DF2": [-2.83, 0.0, 3.7, 3.7, 3.7], "r²SCAN+rVV10": [-3.29, 0.0, 3.7, 3.7, 3.7], "optB88-vdW": [-2.8, 0.0, 3.7, 3.7, 3.7], "RPBE": [-0.57, 0.0, 3.7, 3.7, 3.5]}, {"step": "Rh(CH2CHCHCH2)(Cp)* → Rh(CH2CHCHCH2)* + (Cp)*", "rev-vdW-DF2": [-0.59, 0.0, 12.3, 12.3, 12.3], "r²SCAN+rVV10": [-0.69, 0.0, 12.3, 12.3, 12.3], "optB88-vdW": [-0.6, 0.0, 12.5, 12.5, 12.4], "RPBE": [-0.5, 0.0, 12.6, 12.6, 12.5], "bonds_at_the_saddle": "Rh–C 2.68 Å", "log10_prefactor": 12.3}, {"step": "(Cp)* + O* → cyclo[CH(O)CHCHCHCH]*", "rev-vdW-DF2": [0.99, 1.55, -3.7, -0.8, 1.2], "r²SCAN+rVV10": [1.1, 1.67, -5.0, -1.9, 0.3], "optB88-vdW": [0.97, 1.53, -3.5, -0.6, 1.4], "RPBE": [0.95, 1.61, -4.4, -1.4, 0.7], "bonds_at_the_saddle": "O–C 1.89 Å", "log10_prefactor": 12.8}, {"step": "cyclo[CH(O)CHCHCHCH]* → CHCHCHCHCHO*", "rev-vdW-DF2": [-0.4, 0.67, 6.6, 7.7, 8.6], "r²SCAN+rVV10": [-0.53, 0.69, 6.4, 7.6, 8.5], "optB88-vdW": [-0.37, 0.67, 6.5, 7.7, 8.6], "RPBE": [-0.3, 0.68, 6.4, 7.6, 8.5], "bonds_at_the_saddle": "C–C 2.02 Å", "log10_prefactor": 13.7}, {"step": "CHCHCHCHCHO* → CHCHCHCHCO* + H*", "rev-vdW-DF2": [-0.44, 0.36, 10.7, 11.1, 11.4], "r²SCAN+rVV10": [-0.47, 0.35, 10.8, 11.2, 11.5], "optB88-vdW": [-0.35, 0.44, 9.8, 10.4, 10.8], "RPBE": [-0.46, 0.35, 10.8, 11.2, 11.5], "bonds_at_the_saddle": "C–H 1.49 Å", "log10_prefactor": 14.3}, {"step": "CHCHCHCHCO* → CCHCHCHCO* + H*", "rev-vdW-DF2": [0.01, 0.6, 8.4, 9.3, 9.9], "r²SCAN+rVV10": [-0.09, 0.59, 8.4, 9.3, 10.0], "optB88-vdW": [0.09, 0.68, 7.5, 8.6, 9.3], "RPBE": [0.07, 0.63, 8.0, 9.0, 9.7], "bonds_at_the_saddle": "C–H 1.56 Å", "log10_prefactor": 14.5}, {"step": "Rh(CH2CHCHCH2)* → Rh(CH2CHCHCH)* + H*", "rev-vdW-DF2": [-0.21, 0.44, 9.5, 10.0, 10.4], "r²SCAN+rVV10": [-0.3, 0.39, 10.0, 10.5, 10.8], "optB88-vdW": [-0.1, 0.59, 7.9, 8.7, 9.3], "RPBE": [0.11, 0.63, 7.4, 8.3, 8.9], "bonds_at_the_saddle": "C–H 1.60 Å", "log10_prefactor": 13.9}, {"step": "CCHCHCHCO* → CHCHCHC* + CO*", "rev-vdW-DF2": [-0.66, 0.7, 6.7, 8.0, 8.8], "r²SCAN+rVV10": [-0.68, 0.77, 6.0, 7.3, 8.3], "optB88-vdW": [-0.6, 0.71, 6.6, 7.9, 8.8], "RPBE": [-0.77, 0.53, 8.6, 9.5, 10.1], "bonds_at_the_saddle": "C–C 1.82 Å", "log10_prefactor": 14.1}, {"step": "Rh(CH2CHCHCH)* → Rh* + CH2CHCHCH*", "rev-vdW-DF2": [0.23, 0.53, 7.6, 8.6, 9.2], "r²SCAN+rVV10": [0.28, 0.53, 7.5, 8.5, 9.2], "optB88-vdW": [0.24, 0.55, 7.3, 8.3, 9.0], "RPBE": [0.22, 0.6, 6.8, 7.9, 8.6], "bonds_at_the_saddle": "Rh–C 2.73 Å", "log10_prefactor": 13.2}, {"step": "CH2CHCHCH* → CH2CHCHC* + H*", "rev-vdW-DF2": [-0.17, 0.39, 10.1, 10.7, 11.1], "r²SCAN+rVV10": [-0.27, 0.33, 10.7, 11.2, 11.5], "optB88-vdW": [-0.09, 0.47, 9.2, 9.9, 10.4], "RPBE": [-0.13, 0.43, 9.6, 10.2, 10.7], "bonds_at_the_saddle": "C–H 1.56 Å", "log10_prefactor": 14.1}, {"step": "CH2CHCHC* → CHCHCHC* + H*", "rev-vdW-DF2": [-0.03, 0.61, 7.8, 8.7, 9.3], "r²SCAN+rVV10": [-0.11, 0.59, 8.1, 8.9, 9.5], "optB88-vdW": [0.13, 0.73, 6.5, 7.6, 8.4], "RPBE": [0.15, 0.76, 6.3, 7.4, 8.2], "bonds_at_the_saddle": "C–H 1.62 Å", "log10_prefactor": 14.1}, {"step": "CHCHCHC* → CCHCHC* + H*", "times": "2", "rev-vdW-DF2": [-0.25, 0.33, 10.8, 11.2, 11.5], "r²SCAN+rVV10": [-0.31, 0.3, 11.0, 11.4, 11.7], "optB88-vdW": [-0.21, 0.38, 10.2, 10.7, 11.1], "RPBE": [-0.23, 0.36, 10.4, 10.9, 11.3], "bonds_at_the_saddle": "C–H 1.57 Å", "log10_prefactor": 14.1}, {"step": "CCHCHC* + O* → CCHCHCO*", "times": "2", "rev-vdW-DF2": [0.0, 1.73, -4.7, -1.5, 0.8], "r²SCAN+rVV10": [0.07, 1.94, -6.9, -3.3, -0.8], "optB88-vdW": [-0.02, 1.65, -3.8, -0.8, 1.4], "RPBE": [-0.1, 1.61, -3.4, -0.4, 1.7], "bonds_at_the_saddle": "C–O 1.89 Å", "log10_prefactor": 13.8}, {"step": "CCHCHCO* → CHCHC* + CO*", "times": "2", "rev-vdW-DF2": [-0.43, 0.87, 4.9, 6.5, 7.6], "r²SCAN+rVV10": [-0.47, 0.92, 4.3, 6.0, 7.2], "optB88-vdW": [-0.42, 0.87, 4.9, 6.5, 7.6], "RPBE": [-0.56, 0.68, 6.9, 8.1, 9.0], "bonds_at_the_saddle": "C–C 1.80 Å", "log10_prefactor": 14.1}, {"step": "CHCHC* → CCHC* + H*", "times": "2", "rev-vdW-DF2": [0.23, 0.75, 6.4, 7.6, 8.4], "r²SCAN+rVV10": [0.19, 0.75, 6.4, 7.6, 8.4], "optB88-vdW": [0.32, 0.84, 5.5, 6.8, 7.8], "RPBE": [0.29, 0.81, 5.8, 7.1, 8.0], "bonds_at_the_saddle": "C–H 1.63 Å", "log10_prefactor": 14.2}, {"step": "CO* + O* → CO2*", "times": "3", "rev-vdW-DF2": [0.95, 1.43, -2.1, 0.6, 2.5], "r²SCAN+rVV10": [1.12, 1.54, -3.2, -0.3, 1.7], "optB88-vdW": [0.86, 1.39, -1.6, 1.0, 2.9], "RPBE": [0.38, 1.36, -1.2, 1.3, 3.1], "bonds_at_the_saddle": "O–C 1.78 Å", "log10_prefactor": 13.2}, {"step": "CO2* → CO2(g)", "times": "3", "rev-vdW-DF2": [0.17, 0.17, 12.3, 12.4, 12.5], "r²SCAN+rVV10": [0.27, 0.27, 11.3, 11.6, 11.8], "optB88-vdW": [0.23, 0.23, 11.7, 11.9, 12.1], "RPBE": [-0.11, 0.0, 13.0, 13.1, 13.1], "log10_prefactor": 14.0}, {"step": "2 H* → H2*, with no saddle by assumption", "times": "9/2", "note": "Many starts of H2* fell apart as they relaxed on the learned potential PET-MAD, so the simulation lets it split and rejoin with no saddle, beside any path that has one. DFT didn't test that.", "reaction_energy_eV": {"rev-vdW-DF2": 0.57, "r²SCAN+rVV10": 0.62, "optB88-vdW": 0.53, "RPBE": 0.53}}, {"step": "H2* → H2(g)", "times": "9/2", "rev-vdW-DF2": [0.47, 0.47, 9.4, 10.2, 10.7], "r²SCAN+rVV10": [0.65, 0.65, 7.4, 8.6, 9.3], "optB88-vdW": [0.39, 0.39, 10.3, 10.9, 11.3], "RPBE": [0.22, 0.22, 12.0, 12.3, 12.6], "log10_prefactor": 14.3}, {"step": "Rh* → Rh(s)", "reaction_energy_eV": {"rev-vdW-DF2": -1.55, "r²SCAN+rVV10": -1.62, "optB88-vdW": -1.47, "RPBE": -1.36}}]}, {"dose": "O3", "sum": "19 O3(g) + 2 CCHC* → 6 CO2(g) + 19 O2(g) + H2O(g) + 6 O*", "steps": [{"step": "O3(g) → O2* + O*", "times": "19", "note": "No minimum was found for O3*, whose pieces stand for it.", "rev-vdW-DF2": [-5.22, 0.0, 5.1, 5.0, 5.0], "r²SCAN+rVV10": [-5.83, 0.0, 5.1, 5.0, 5.0], "optB88-vdW": [-5.32, 0.0, 5.1, 5.0, 5.0], "RPBE": [-4.15, 0.0, 5.1, 5.0, 5.0]}, {"step": "CCHC* → CHC* + C*", "times": "2", "rev-vdW-DF2": [-0.02, 1.13, 2.1, 4.2, 5.6], "r²SCAN+rVV10": [-0.18, 1.13, 2.2, 4.2, 5.6], "optB88-vdW": [0.04, 1.13, 2.2, 4.2, 5.6], "RPBE": [0.07, 1.18, 1.6, 3.7, 5.2], "bonds_at_the_saddle": "C–C 2.15 Å", "log10_prefactor": 14.1}, {"step": "CHC* + O* → CHCO*", "times": "2", "rev-vdW-DF2": [-0.22, 1.61, -4.2, -1.2, 0.9], "r²SCAN+rVV10": [-0.03, 1.78, -6.0, -2.7, -0.3], "optB88-vdW": [-0.32, 1.57, -3.7, -0.8, 1.3], "RPBE": [-0.56, 1.57, -3.8, -0.9, 1.2], "bonds_at_the_saddle": "C–O 1.90 Å", "log10_prefactor": 13.0}, {"step": "CHCO* → CO* + CH*", "times": "2", "rev-vdW-DF2": [-1.19, 0.24, 11.0, 11.4, 11.7], "r²SCAN+rVV10": [-1.33, 0.2, 11.4, 11.8, 12.0], "optB88-vdW": [-1.13, 0.32, 10.1, 10.7, 11.0], "RPBE": [-1.11, 0.31, 10.2, 10.8, 11.1], "bonds_at_the_saddle": "C–C 1.59 Å", "log10_prefactor": 13.5}, {"step": "O2* → O2(g)", "times": "19", "rev-vdW-DF2": [1.7, 1.7, -1.0, 2.1, 4.2], "r²SCAN+rVV10": [1.71, 1.71, -1.1, 2.0, 4.1], "optB88-vdW": [1.73, 1.73, -1.3, 1.8, 3.9], "RPBE": [0.92, 0.92, 7.3, 8.9, 10.0], "log10_prefactor": 17.0}, {"step": "CH* + O* → HCO*", "times": "2", "rev-vdW-DF2": [0.4, 1.68, -4.6, -1.5, 0.7], "r²SCAN+rVV10": [0.52, 1.84, -6.3, -2.9, -0.4], "optB88-vdW": [0.36, 1.69, -4.6, -1.5, 0.7], "RPBE": [0.28, 1.66, -4.4, -1.3, 0.9], "bonds_at_the_saddle": "C–O 1.81 Å", "log10_prefactor": 13.3}, {"step": "HCO* → CO* + H*", "times": "2", "rev-vdW-DF2": [-1.08, 0.34, 10.3, 10.8, 11.2], "r²SCAN+rVV10": [-1.15, 0.31, 10.7, 11.2, 11.5], "optB88-vdW": [-1.01, 0.39, 9.8, 10.4, 10.9], "RPBE": [-1.15, 0.35, 10.2, 10.8, 11.2], "bonds_at_the_saddle": "C–H 1.19 Å", "log10_prefactor": 13.9}, {"step": "C* + O* → CO*", "times": "2", "rev-vdW-DF2": [-0.96, 1.84, -6.1, -2.7, -0.3], "r²SCAN+rVV10": [-0.79, 2.03, -8.2, -4.4, -1.8], "optB88-vdW": [-1.0, 1.84, -6.1, -2.7, -0.3], "RPBE": [-1.24, 1.8, -5.7, -2.4, 0.0], "bonds_at_the_saddle": "C–O 1.86 Å", "log10_prefactor": 13.5}, {"step": "CO* + O* → CO2*", "times": "6", "values": "as above"}, {"step": "CO2* → CO2(g)", "times": "6", "values": "as above"}, {"step": "H* + O* → OH*", "rev-vdW-DF2": [0.29, 1.29, 0.6, 2.9, 4.5], "r²SCAN+rVV10": [0.29, 1.4, -0.6, 1.9, 3.7], "optB88-vdW": [0.25, 1.3, 0.4, 2.8, 4.4], "RPBE": [0.3, 1.27, 0.8, 3.1, 4.7], "bonds_at_the_saddle": "O–H 1.36 Å", "log10_prefactor": 14.2}, {"step": "OH* + H* → H2O*", "rev-vdW-DF2": [0.03, 0.95, 4.0, 5.8, 7.0], "r²SCAN+rVV10": [0.17, 1.14, 2.0, 4.1, 5.5], "optB88-vdW": [-0.01, 0.94, 4.1, 5.8, 7.0], "RPBE": [-0.24, 0.77, 5.9, 7.3, 8.3], "bonds_at_the_saddle": "O–H 1.53 Å", "log10_prefactor": 14.1}, {"step": "H2O* → H2O(g)", "rev-vdW-DF2": [0.5, 0.5, 10.1, 10.8, 11.3], "r²SCAN+rVV10": [0.64, 0.64, 8.6, 9.6, 10.2], "optB88-vdW": [0.51, 0.51, 10.0, 10.7, 11.2], "RPBE": [0.08, 0.08, 13.0, 13.1, 13.1], "log10_prefactor": 15.2}]}]}, "competing_reactions": {"fastest_steps_of_each_reactant_and_ligand": {"Rh(CH2CHCHCH2)(Cp)*": [{"step": "Rh(CH2CHCHCH2)(Cp)* → Rh(CH2CHCHCH2)* + (Cp)*", "values": "as above"}, {"step": "Rh(CH2CHCHCH2)(Cp)* → Rh(cyclo[CCHCHCHCH])(CH2CHCHCH2)* + H*", "rev-vdW-DF2": [-0.86, 0.54, 8.0, 8.8, 9.4], "r²SCAN+rVV10": [-1.03, 0.54, 7.9, 8.8, 9.3], "optB88-vdW": [-0.76, 0.58, 7.6, 8.4, 9.1], "RPBE": [-0.59, 0.69, 6.4, 7.4, 8.2], "bonds_at_the_saddle": "C–H 1.60 Å", "log10_prefactor": 13.5}, {"step": "Rh(CH2CHCHCH2)(Cp)* → Rh(CH2CHCHCH)(Cp)* + H*", "note": "Its top is the highest of several saddles.", "rev-vdW-DF2": [-0.66, 0.63, 7.7, 8.6, 9.2], "r²SCAN+rVV10": [-0.72, 0.57, 8.3, 9.0, 9.6], "optB88-vdW": [-0.61, 0.76, 6.3, 7.4, 8.1], "RPBE": [-0.7, 0.95, 4.3, 5.7, 6.7], "bonds_at_the_saddle": "C–H 1.59 Å", "log10_prefactor": 14.1}, {"step": "Rh(CH2CHCHCH2)(Cp)* → Rh(CH2CHCHCH2)Cp(g)", "rev-vdW-DF2": [2.83, 2.83, -12.5, -7.3, -3.7], "r²SCAN+rVV10": [3.29, 3.29, -17.4, -11.3, -7.1], "optB88-vdW": [2.8, 2.8, -12.2, -7.0, -3.4], "RPBE": [0.57, 0.57, 11.6, 12.6, 13.1], "log10_prefactor": 17.6}], "CH2CHCHCH2*": [{"step": "CH2CHCHCH2* → CH2CHCCH2* + H*", "rev-vdW-DF2": [-0.04, 0.43, 9.8, 10.3, 10.7], "r²SCAN+rVV10": [-0.06, 0.43, 9.8, 10.3, 10.7], "optB88-vdW": [0.06, 0.53, 8.7, 9.5, 10.0], "RPBE": [0.1, 0.58, 8.2, 9.0, 9.6], "bonds_at_the_saddle": "C–H 1.61 Å", "log10_prefactor": 14.1}, {"step": "CH2CHCHCH2* → CH2CHCHCH* + H*", "rev-vdW-DF2": [-0.11, 0.5, 8.8, 9.5, 10.0], "r²SCAN+rVV10": [-0.14, 0.5, 8.7, 9.4, 9.9], "optB88-vdW": [-0.01, 0.6, 7.7, 8.6, 9.2], "RPBE": [0.05, 0.65, 7.2, 8.1, 8.8], "bonds_at_the_saddle": "C–H 1.59 Å", "log10_prefactor": 13.8}, {"step": "CH2CHCHCH2* + O* → CH2CHCCH2* + OH*", "rev-vdW-DF2": [0.25, 1.4, 0.0, 2.3, 3.9], "r²SCAN+rVV10": [0.23, 1.5, -1.0, 1.5, 3.2], "optB88-vdW": [0.31, 1.49, -1.0, 1.5, 3.3], "RPBE": [0.4, 1.58, -1.9, 0.8, 2.6], "bonds_at_the_saddle": "C–H 1.46 Å, H–O 1.27 Å", "log10_prefactor": 14.6}, {"step": "CH2CHCHCH2* → CH2CHCHCH2(g)", "rev-vdW-DF2": [2.32, 2.32, -6.1, -2.0, 1.0], "r²SCAN+rVV10": [2.73, 2.73, -10.5, -5.5, -2.1], "optB88-vdW": [2.23, 2.23, -5.2, -1.1, 1.7], "RPBE": [0.99, 0.99, 8.0, 9.7, 10.9], "log10_prefactor": 18.4}], "(Cp)*": [{"step": "(Cp)* → cyclo[CCHCHCHCH]* + H*", "rev-vdW-DF2": [0.69, 1.13, 2.8, 4.7, 6.0], "r²SCAN+rVV10": [0.66, 1.16, 2.6, 4.5, 5.9], "optB88-vdW": [0.74, 1.19, 2.3, 4.2, 5.6], "RPBE": [0.74, 1.19, 2.3, 4.2, 5.6], "bonds_at_the_saddle": "C–H 1.71 Å", "log10_prefactor": 14.7}, {"step": "(Cp)* → CHCHCHCHCH*", "rev-vdW-DF2": [0.36, 1.14, 1.6, 3.6, 5.0], "r²SCAN+rVV10": [0.31, 1.17, 1.3, 3.3, 4.8], "optB88-vdW": [0.44, 1.2, 0.9, 3.0, 4.5], "RPBE": [0.47, 1.23, 0.6, 2.8, 4.3], "bonds_at_the_saddle": "C–C 1.99 Å", "log10_prefactor": 13.6}, {"step": "(Cp)* + O* → cyclo[CCHCHCHCH]* + OH*", "rev-vdW-DF2": [0.98, 1.73, -3.6, -0.7, 1.5], "r²SCAN+rVV10": [0.95, 1.82, -4.6, -1.4, 0.8], "optB88-vdW": [1.0, 1.76, -4.0, -0.9, 1.2], "RPBE": [1.04, 1.77, -4.0, -1.0, 1.2], "bonds_at_the_saddle": "C–H 1.57 Å, H–O 1.13 Å", "log10_prefactor": 14.6}]}, "the_precursor_alone": {"about": "One dose and purge of the precursor on the clean face at 400 °C, in rev-vdW-DF2's simulation.", "gases_given_off_less_taken_up_per_nm2": {"H2(g)": 5.2, "Rh(CH2CHCHCH2)Cp(g)": -1.8, "CpH(g)": 0.04, "CH2CHCHCH2(g)": 0.021}, "left_on_each_nm2": {"CCHCHCHC*": 1.8, "CCHCHC*": 1.7}, "one_of_its_routes": "Rh(CH2CHCHCH2)Cp(g) → Rh(s) + CCHCHCHC* + CCHCHC* + 3 H2(g)", "steps": [{"step": "Rh(CH2CHCHCH2)Cp(g) → Rh(CH2CHCHCH2)(Cp)*", "values": "as above"}, {"step": "Rh(CH2CHCHCH2)(Cp)* → Rh(CH2CHCHCH2)* + (Cp)*", "values": "as above"}, {"step": "(Cp)* → CHCHCHCHCH*", "values": "as above"}, {"step": "Rh(CH2CHCHCH2)* → Rh(CH2CHCHCH)* + H*", "values": "as above"}, {"step": "Rh(CH2CHCHCH)* → Rh* + CH2CHCHCH*", "values": "as above"}, {"step": "CHCHCHCHCH* → CHCHCHCHC* + H*", "rev-vdW-DF2": [-0.25, 0.33, 10.6, 11.1, 11.4], "r²SCAN+rVV10": [-0.31, 0.31, 10.8, 11.2, 11.5], "optB88-vdW": [-0.2, 0.38, 10.0, 10.6, 11.0], "RPBE": [-0.22, 0.37, 10.2, 10.7, 11.1], "bonds_at_the_saddle": "C–H 1.57 Å", "log10_prefactor": 13.9}, {"step": "CHCHCHCHC* → CCHCHCHC* + H*", "rev-vdW-DF2": [-0.23, 0.39, 10.6, 11.1, 11.6], "r²SCAN+rVV10": [-0.3, 0.35, 11.0, 11.5, 11.9], "optB88-vdW": [-0.21, 0.42, 10.2, 10.8, 11.3], "RPBE": [-0.27, 0.37, 10.8, 11.3, 11.7], "bonds_at_the_saddle": "C–H 1.50 Å", "log10_prefactor": 14.5}, {"step": "CH2CHCHCH* → CH2CHCHC* + H*", "values": "as above"}, {"step": "CH2CHCHC* → CHCHCHC* + H*", "values": "as above"}, {"step": "CHCHCHC* → CCHCHC* + H*", "values": "as above"}, {"step": "2 H* → H2*, with no saddle by assumption", "times": "3", "values": "as above"}, {"step": "H2* → H2(g)", "times": "3", "values": "as above"}, {"step": "Rh* → Rh(s)", "values": "as above"}]}, "by_thermodynamics": {"about": "Each reactant's most favourable overall reaction by itself or with the film, whatever its rate, among the calculated solids and this network's gases, by rev-vdW-DF2's free energy at 300 °C.", "Rh(CH2CHCHCH2)Cp": {"reaction": "Rh(CH2CHCHCH2)Cp(g) → Rh(s) + 25/4 C(s) + 11/4 CH4(g)", "electronic energy, and free energy at 200, 300 and 400 °C with each gas at 1 bar, in eV": {"rev-vdW-DF2": [-4.74, -5.7, -5.88, -6.05], "r²SCAN+rVV10": [-4.87, -5.83, -6.01, -6.18], "optB88-vdW": [-4.88, -5.84, -6.02, -6.19], "RPBE": [-3.77, -4.73, -4.91, -5.08]}, "agreement": "The functionals agree on the sign at 300 °C, where they differ by up to 1.11 eV, or 19% of its mean size."}, "O3": {"reaction": "3/2 Rh(s) + O3(g) → 3/2 RhO2(s)", "electronic energy, and free energy at 200, 300 and 400 °C with each gas at 1 bar, in eV": {"rev-vdW-DF2": [-5.55, -4.43, -4.21, -3.99], "r²SCAN+rVV10": [-6.35, -5.22, -5.01, -4.79], "optB88-vdW": [-5.94, -4.82, -4.6, -4.38], "RPBE": [-4.22, -3.1, -2.88, -2.67]}, "agreement": "The functionals agree on the sign at 300 °C, where they differ by up to 2.13 eV, or 51% of its mean size."}}, "decomposition_in_the_gas": {"method": "Single points in Gaussian bases in our DFT code, on PBE0-D3(BJ) structures, for the single steps that a search with the learned potential OrbMol-v2 found likeliest. Saddles have transition-state theory's rates, and bonds that break without one a ceiling, from rejoining at every collision. The rates are for 10 Pa of the vapour in 100 Pa of N2, and are forward ones alone, so less is lost where the products rejoin. Surfaces, chains and routes of several steps aren't counted, and can be far faster. Against 5 measured rates of silanes' and aluminium alkyls' eliminations at high pressure, the rates were off by a mean factor of 18.1 in ωB97M-V, 19.8 in PBE0-D3(BJ) and 86.0 in r²SCAN-D4. As free-energy barriers, in ωB97M-V, 8 differences between them of over 0.2 eV (0.68 on average) were 29% off, and 100% had the right sign. So ωB97M-V missed our pass mark (tenfold, with differences under 50% off and 85% right in sign). No transition metal's rate was checked, nor the slowing at low pressure. These rates aren't in the simulation.", "Rh(CH2CHCHCH2)Cp": {"fastest_at_400_°C": "Rh(CH2CHCHCH2)Cp → RhCp + CH2CHCHCH2", "doubts": ["Some of these results are doubtful; see the notes after them."], "log10 of a ceiling on the calculated channels' forward rate per second at 200, 300 and 400 °C": {"ωB97M-V": [-13.3, -7.4, -3.3], "PBE0-D3(BJ)": [-15.5, -9.2, -4.9], "r²SCAN-D4": [-17.8, -11.2, -6.5], "ωB97M(2)": [-20.0, -13.0, -8.1], "CCSD(T)": [-18.4, -11.7, -6.9]}, "notes_on_the_results": {"doubts": ["The fastest channel, Rh(CH2CHCHCH2)Cp → RhCp + CH2CHCHCH2, needs a change of spin, so its real rate may be lower by many powers of ten.", "ωB97M-V's energy of Rh(CH2CHCHCH2)Cp → RhCp + CH2CHCHCH2 is 47 kJ/mol below CCSD(T)'s 361 (both electronic), so the main value is unsure."]}}, "O3": {"fastest_at_400_°C": "O3 → O2 + O", "log10 of a ceiling on the calculated channels' forward rate per second at 200, 300 and 400 °C": {"ωB97M-V": [0.5, 1.8, 2.7], "PBE0-D3(BJ)": [0.5, 1.8, 2.7], "r²SCAN-D4": [-1.4, 0.2, 1.4], "ωB97M(2)": [0.3, 1.6, 2.5], "CCSD(T)": [-1.6, 0.1, 1.3]}}}}, "simulated_growth": {"about": "Simulated every 25 °C. Growth is the metal's atoms a nm² in the last cycle, and counts from 0.15. It's unlimited, as in chemical vapour deposition, if it's over 30 or if a dose of the precursor by itself still deposits over a quarter as much after 200 to 1,900 s of it, on the shared steps, which lack any traps or routes that this cycle's add. That deposit may then still be changing, by tenfold or more. What one reactant deposits otherwise is named at about that share, and etching is a net loss of the metal. Such rates assume an endless supply of gas. Self-limited growth needn't be saturated, since the cycle may clear the residues that stop a reactant by itself. A window is where growth is self-limited, the metal's share of the deposit is within 9 at.% of the film's, the precursor doesn't go on depositing with its residues, and no foreign solid is named. One is named only if it's favoured at the end of every dose (in unlimited growth, of the precursor's), among the elements and the incomplete set of compounds, nearly all binary, that were calculated. The face also has to hold over one atom a nm² of each of its foreign elements, even if only in whole ligands, so a solid may be favoured within a window too. Of several, the one that gains most for each of its atoms is named, though another may be more stable. Wherever growth passed those tests as self-limited, up to five cycles were also run with the precursor's dose 100 times as long, and likewise with that of any co-reactant with Al or Zn. The precursor's part of a deposit is its metal, and that co-reactant's is all the rest. Unless that part was then under 4.5 atoms a nm², or under 7.5 times the usual growth, whole runs followed with the dose 10 and 100 times as long, and one that swings gives its mean. A rise from one length to the next is steep if each usual dose's length adds over 0.15 atoms a nm², and over a quarter of the usual growth. Growth doesn't count as self-limited where that part passes 45 atoms a nm² (80 for the precursor on a metal, with a co-reactant of Si or B, or with one of Al or Zn where the precursor alone deposits under 0.15) with or after a steep rise, even if it then levels off. Where the hundredfold dose gave under 45, but over 13.5 and over 22.5 times the usual growth, a dose 1,000 times as long was run too, which counts only if its own rise is steep. All those runs start from the clean face, which a longer dose can poison sooner, so a rise can be missed. The amounts are given up to 400 °C, and not for the further runs. All four functionals put every checked deposition from a halide, a carbonyl or RuO4 too far uphill, by about half of its enthalpy's mean size, so a lack of growth, or etching, may be false even where they agree.", "doubt": "As the precursor lands, a ligand already lets go of much of its hold on the metal, so its binding includes that, and its first barriers aren't those of the whole molecule. Whether a search finds such a form is partly chance, and can make similar precursors' binding differ by over 2 eV. The precursor's carbon has no sink in the model's main runs, so any that stays shuts the face, and limits the growth by assumption. A lack of deposition by the precursor alone, or a window's upper end, is therefore no sign that it's stable. In the other limit, if its carbon can also become graphite with no barrier, which may be too easy, the precursor alone first goes on depositing at 450 °C in rev-vdW-DF2. Only bare C atoms and chains become graphite, so any other fragments can jam the face, and delay that by over 100 K. Whether rev-vdW-DF2 has a window rests on which adsorbates are assumed to crowd each other.", "rev-vdW-DF2": {"outcomes": {"50 to 100 °C": "no growth of Rh, with solid RhO2 favoured", "125 to 625 °C": "self-limited growth", "650 °C": "unlimited growth, with solid C favoured"}, "°C": [100, 150, 200, 250, 300, 350, 400], "Rh in a cycle": [0, 2.5, 2.5, 2.4, 2.4, 2.6, 2.5], "Rh from the precursor alone, with no sink for its carbon": [0, 0, 0, 0, 0, 0, 0.0073], "Rh from the precursor alone, if its residues can form solids, and its carbon graphite, with no barrier": [0, 0, 0, 0, 0.0086, 0, 0], "C left in broken ligands by its first dose": [12, 13, 14, 15, 15, 16, 16], "at_100_°C_where_the_cycles_give_no_growth": {"left_on_each_nm2": {"O*": 16, "CCHC*": 2.1, "RhO(CH2CHCHCH2)*": 1.3, "CHCCH*": 0.2}}}, "r²SCAN+rVV10": {"outcomes": {"50 to 125 °C": "no growth of Rh, with solid RhO2 favoured", "150 °C": "self-limited growth, with solid Rh2O3 favoured", "175 to 625 °C": "self-limited growth", "650 °C": "unlimited growth, with solid C favoured"}, "°C": [100, 150, 200, 250, 300, 350, 400], "Rh in a cycle": [0, 3.1, 2.9, 2.6, 2.5, 2.5, 2.5], "Rh from the precursor alone, with no sink for its carbon": [0, 0, 0, 0, 0, 0, 0], "Rh from the precursor alone, if its residues can form solids, and its carbon graphite, with no barrier": [0, 0, 0, 0, 0.011, 0, 0], "C left in broken ligands by its first dose": [15, 15, 15, 16, 17, 17, 18], "at_125_°C_where_the_cycles_give_no_growth": {"left_on_each_nm2": {"O*": 16, "RhO(CH2CHCHCH2)*": 1.8, "RhO(Cp)*": 0.64, "CCHC*": 0.21}}}, "optB88-vdW": {"outcomes": {"50 to 175 °C": "no growth of Rh, with solid RhO2 favoured", "200 to 575 °C": "self-limited growth", "600 to 650 °C": "unlimited growth, with solid C favoured"}, "°C": [100, 150, 200, 250, 300, 350, 400], "Rh in a cycle": [0, 0, 2.9, 3.2, 3.1, 3.2, 2.9], "Rh from the precursor alone, with no sink for its carbon": [0.015, 0, 0, 0, 0, 0, 0.0091], "Rh from the precursor alone, if its residues can form solids, and its carbon graphite, with no barrier": [0.015, 0, 0, 0, 0.0079, 0, 0], "C left in broken ligands by its first dose": [7.2, 12, 13, 14, 14, 14, 14], "at_175_°C_where_the_cycles_give_no_growth": {"left_on_each_nm2": {"O*": 16, "RhO(CH2CHCHCH2)*": 1.8, "CCHC*": 1.0, "CHCCH*": 0.31}, "most_limiting_step": "The face is still slowly filling with C, of which the doses remove less than they bring."}}, "RPBE": {"outcomes": {"50 to 125 °C": "no growth of Rh, with solid RhO2 favoured", "150 to 550 °C": "self-limited growth", "575 to 650 °C": "etching"}, "°C": [100, 150, 200, 250, 300, 350, 400], "Rh in a cycle": [0, 1.5, 1.7, 1.6, 1.5, 1.4, 1.3], "Rh from the precursor alone, with no sink for its carbon": [0, 0, 0, 0, 0, 0, 0], "Rh from the precursor alone, if its residues can form solids, and its carbon graphite, with no barrier": [0, 0, 0, 0.0086, 0, 0.059, 1.7], "C left in broken ligands by its first dose": [4.3, 8.5, 9.8, 11, 10, 8.9, 7.5], "at_125_°C_where_the_cycles_give_no_growth": {"left_on_each_nm2": {"O*": 14, "RhO(CH2CHCHCH2)*": 1.9, "CCHC*": 1.3}}}, "rev-vdW-DF2, if every adsorbate crowds every other": {"50 to 250 °C": "no growth of Rh, with solid RhO2 favoured", "275 to 325 °C": "no growth of Rh, with solid C favoured", "350 to 475 °C": "self-limited growth, with solid C favoured", "500 to 600 °C": "self-limited growth", "625 to 650 °C": "unlimited growth, with solid C favoured"}}, "one_simulated_cycle": {"about": "Cycle 3 of rev-vdW-DF2's simulation at 275 °C, on each nm². Only the largest amounts are given.", "doses": [{"dose": "Rh(CH2CHCHCH2)Cp", "gases_given_off_less_taken_up": {"H2(g)": 7.1, "CO2(g)": 4.5, "H2O(g)": 2.6, "Rh(CH2CHCHCH2)Cp(g)": -2.4, "CO(g)": 1.3, "CpH(g)": 0.11, "CH2CHCHCH2(g)": 0.053}, "left_after_its_purge": {"CCHC*": 3.4, "O*": 2.5, "CCHCHC*": 0.48, "CCHCHCHC*": 0.48, "CHCCH*": 0.23}}, {"dose": "O3", "gases_given_off_less_taken_up": {"O2(g)": 24000000, "O3(g)": -16000000, "CO2(g)": 15, "H2O(g)": 3.1, "H2(g)": 0.035}, "left_after_its_purge": {"O*": 15}}]}, "simulated_window_up_to_400_°C": {"rev-vdW-DF2": "125 to 400 °C", "r²SCAN+rVV10": "175 to 400 °C", "optB88-vdW": "200 to 400 °C", "RPBE": "150 to 400 °C", "agreement": "All have one, and share 200 to 400 °C.", "rev-vdW-DF2, if every adsorbate crowds every other": "none", "rev-vdW-DF2, if the steps whose tops weren't found have no barrier": "125 to 400 °C", "what the precursor's own deposition leaves of each window if its carbon can also become graphite with no barrier": {"rev-vdW-DF2": "125 to 400 °C", "r²SCAN+rVV10": "175 to 400 °C", "optB88-vdW": "200 to 400 °C", "RPBE": "150 to 375 °C"}, "caveat": "Within rev-vdW-DF2's window, a long dose of the precursor by itself favours solid C. It might go on decomposing on that solid, which the model can't show, so a real window may end far lower.", "solids_within_a_cycle": "At 275 °C rev-vdW-DF2 favours solid C after Rh(CH2CHCHCH2)Cp, by 0.90 eV an atom; and RhO2 after O3, by 1.21 eV an atom. The model keeps such atoms on top, for another dose to remove, so a real film may be less pure, or that solid.", "self-limited growth, without the window's other conditions": {"rev-vdW-DF2": "125 to 400 °C", "r²SCAN+rVV10": "150 to 400 °C", "optB88-vdW": "200 to 400 °C", "RPBE": "150 to 400 °C"}}}